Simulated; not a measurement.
{"formula": "HfZrO4", "space_group": "P-1", "property": "a dopant's or impurity's charge states, levels and formation energy", "of": {"defect": "P on O's site", "site": ["O", "2i", 0.4289, 0.167, 0.3435]}, "series": ["Guests on O's site in HfZrO4 (P-1)", "P on O's site in different crystals"], "results": {"r²SCAN": {"method": {"name": "r²SCAN supercell at one k-point, searched from several starting structures in PBEsol, corrected for its size, and set against HSE06's band edges, with the energies of the states that are stable or nearly so from a larger supercell of 144 atoms", "program": "VASP 6.6.1 for the supercells and the alignment of the band edges, and our DFT code for the host's permittivities, gap in HSE06 and competing phases, with our own scripts for the search, the relaxations and the size correction", "known_error": "As it's run here, 23 levels of single acceptors were 0.20 eV from measured ones on average, or 48% of their mean depth, and mostly too deep. It gave no value for 1 more, which may be the harder ones. The tests of the method as it's run here weren't blind: the calculation, and our rules for which values count, were refined after results on those cases had been seen, though nothing was fitted to them. With earlier builds and no larger supercell, a blind test missed our pass mark on 15 acceptors, whose depths were 0.20 eV from measured ones on average (75% of the mean depth), and mostly too large. Formation energies were checked only for 8 interstitial 3d metals in Si, and were 0.43 eV (16%) from measured ones on average, and mostly too low.", "formation_energies": "They are VASP's, all lowered by 0.16 eV, which is our DFT code's difference from it on single points at a charge of +3, each with its own elements. That is because VASP's PAW files here are lighter. At a charge of +7 the shifted energy still lies about 0.28 eV above our DFT code's."}, "values": {"host_band_gap_in_HSE06_eV": 5.38, "stable_charges": [7, 5, 3, 1, -1], "transition_levels": [{"charges": "+7/+5", "above_valence_band_eV": 1.84, "below_conduction_band_eV": 3.54}, {"charges": "+5/+3", "above_valence_band_eV": 2.45, "below_conduction_band_eV": 2.93}, {"charges": "+3/+1", "above_valence_band_eV": 2.88, "below_conduction_band_eV": 2.49}, {"charges": "+1/-1", "above_valence_band_eV": 3.35, "below_conduction_band_eV": 2.03}], "formation_energy_with_fermi_level_at_valence_band_top_eV": {"+7": -13.56, "+6": -10.78, "+5": -9.88, "+4": -6.9, "+3": -4.99, "+2": -1.92, "+1": 0.78, "0": 4.33, "-1": 7.48, "-2": 13.16, "-3": 18.32}, "formation_energy_with_fermi_level_in_mid_gap_eV": 3.08, "growth_for_these_energies": {"favours_the_defect": "most", "chemical_potentials_from_elements_at_0_K_eV": {"P": 0.0, "O": -3.99}, "in_equilibrium_with": ["solid ZrP₂ from the Materials Project", "solid ZrO₂ from the Materials Project"]}}, "bader_charges": {"method": "Bader's partition of r²SCAN's density in our DFT code, on VASP's structures and spins, in units of e. They are usually much smaller than formal charges.", "by_the_cell's_charge": {"+7": {"guest": 3.9, "atom_that_it_replaces": -1.33, "nearest_neighbours": [{"element": "O", "count": 4, "mean_charge": -1.55}]}, "+5": {"guest": 2.38, "atom_that_it_replaces": -1.33, "nearest_neighbours": [{"element": "O", "count": 3, "in_the_perfect_crystal": -1.35}]}, "+3": {"guest": 0.99, "atom_that_it_replaces": -1.33, "nearest_neighbours": [{"element": "O", "count": 2, "mean_charge": -1.47, "in_the_perfect_crystal": -1.35}]}, "+1": {"guest": -0.26, "atom_that_it_replaces": -1.33, "nearest_neighbours": [{"element": "O", "count": 1, "mean_charge": -1.39, "in_the_perfect_crystal": -1.33}]}, "−1": {"guest": -1.36, "atom_that_it_replaces": -1.33, "nearest_neighbours": [{"element": "Hf", "count": 1, "mean_charge": 2.53, "in_the_perfect_crystal": 2.73}, {"element": "Zr", "count": 3, "mean_charge": 2.54, "in_the_perfect_crystal": 2.69}, {"element": "O", "count": 6, "mean_charge": -1.36, "in_the_perfect_crystal": -1.36}]}}}, "second_code": {"method": "Our DFT code repeated the stable states in r²SCAN as single points on VASP's structures and spins, with its own PAW files and its own energies of the elements. It then searched each for a lower electronic state, with the spin free and the atoms held. The structures, the band edges, any change in a larger supercell and any hydrogen-like estimate are taken from the first calculation, so those aren't checked.", "levels_above_valence_band": {"(+7/+5)": {"VASP_eV": 1.84, "dft_eV": 1.91}, "(+5/+3)": {"VASP_eV": 2.45, "dft_eV": 2.51, "difference_as_percent_of_the_gap": 1.2}, "(+3/+1)": {"VASP_eV": 2.88, "dft_eV": 2.9, "difference_as_percent_of_the_gap": 0.3}, "(+1/−1)": {"VASP_eV": 3.35, "dft_eV": 3.37, "difference_as_percent_of_the_gap": 0.3}}, "formation_energy_from_the_elements_in_mid_gap": {"VASP_eV": 7.23, "dft_eV": 7.07, "difference_as_percent": -2.2}, "search_by_charge": {"+7": "It found no state more than 0.05 eV lower.", "+5": "It found no state more than 0.05 eV lower.", "+3": "It found no state more than 0.05 eV lower.", "+1": "It found no state more than 0.05 eV lower.", "−1": "It found no state more than 0.05 eV lower."}}, "g0w0": {"method": "Our DFT code ran G₀W₀ from r²SCAN, without spin–orbit coupling, on the host's own cell, with a k-mesh of 3×3×3, and on the defect's closed shells, with the supercell's 72 sites and one k-point. A closed shell's quasiparticle gives the level with the atoms held, and our own code corrects that for the cell's size, taking its charge as a point. VASP's energy of the relaxation that follows is added where an electron leaves, and subtracted where one arrives. A level that takes several electrons at once is the mean of its steps. These levels weren't converged in the cell's size or checked against measurements, and a d or f level can depend strongly on the functional from which G₀W₀ starts.", "host's_gap_eV": 5.74, "levels": {"(+5/+3)": {"r²SCAN's_level_as_percent_of_HSE06's_gap": 45, "G₀W₀'s_level_above_its_valence_band_eV": 2.58, "as_percent_of_its_gap": 45, "steps": [{"from_charge": 5, "to_charge": 4, "G₀W₀'s_level_with_the_atoms_held_eV": 4.4, "change_in_a_larger_supercell_eV": 0.2}, {"from_charge": 3, "to_charge": 4, "G₀W₀'s_level_with_the_atoms_held_eV": 0.71, "change_in_a_larger_supercell_eV": -0.21}]}, "(+3/+1)": {"r²SCAN's_level_as_percent_of_HSE06's_gap": 54, "G₀W₀'s_level_above_its_valence_band_eV": 3.03, "as_percent_of_its_gap": 53, "steps": [{"from_charge": 3, "to_charge": 2, "G₀W₀'s_level_with_the_atoms_held_eV": 4.81, "change_in_a_larger_supercell_eV": 0.03}, {"from_charge": 1, "to_charge": 2, "G₀W₀'s_level_with_the_atoms_held_eV": 1.46, "change_in_a_larger_supercell_eV": -0.05}]}, "(+1/−1)": {"r²SCAN's_level_as_percent_of_HSE06's_gap": 62, "G₀W₀'s_level_above_its_valence_band_eV": 3.53, "as_percent_of_its_gap": 61, "steps": [{"from_charge": 1, "to_charge": 0, "G₀W₀'s_level_with_the_atoms_held_eV": 5.27, "r²SCAN's_relaxation_energy_eV": 1.43, "change_in_a_larger_supercell_eV": -0.05}, {"from_charge": -1, "to_charge": 0, "G₀W₀'s_level_with_the_atoms_held_eV": 2.29, "r²SCAN's_relaxation_energy_eV": 0.97, "change_in_a_larger_supercell_eV": -0.01}]}}}}, "HSE06": {"method": {"name": "HSE06 supercell at one k-point, with the atoms relaxed from where r²SCAN left them after a search in PBEsol, and corrected for its size, with r²SCAN's changes of energy in a larger supercell of 144 atoms", "program": "Our DFT code, after the semilocal runs in VASP 6.6.1, with our own scripts for the search, the relaxations and the size correction", "known_error": "As it's run here, 22 levels of single acceptors were 0.12 eV from measured ones on average, or 29% of their mean depth. It gave no value for 2 more, which may be the harder ones. The tests of the method as it's run here weren't blind: the calculation, and our rules for which values count, were refined after results on those cases had been seen, though nothing was fitted to them."}, "values": {"host_band_gap_eV": 5.45, "stable_charges": [7, 5, 3, 1, -1], "transition_levels": [{"charges": "+7/+5", "above_valence_band_eV": 2.04, "below_conduction_band_eV": 3.41}, {"charges": "+5/+3", "above_valence_band_eV": 2.57, "below_conduction_band_eV": 2.88}, {"charges": "+3/+1", "above_valence_band_eV": 2.99, "below_conduction_band_eV": 2.46}, {"charges": "+1/-1", "above_valence_band_eV": 3.5, "below_conduction_band_eV": 1.95}]}}, "DD-RSH-CAM": {"method": {"name": "DD-RSH-CAM supercell at one k-point, with the atoms relaxed from where r²SCAN left them after a search in PBEsol, and corrected for its size, with r²SCAN's changes of energy in a larger supercell of 144 atoms", "program": "Our DFT code, after the semilocal runs in VASP 6.6.1, with our own scripts for the search, the relaxations and the size correction", "known_error": "As it's run here, 20 levels of single acceptors were 0.53 eV from measured ones on average, or 122% of their mean depth, and mostly too deep. We count that as a miss. It gave no value for 4 more, which may be the harder ones. The tests of the method as it's run here weren't blind: the calculation, and our rules for which values count, were refined after results on those cases had been seen, though nothing was fitted to them."}, "values": {"host_band_gap_eV": 6.53, "stable_charges": [7, 5, 3, 1, -1, -3], "transition_levels": [{"charges": "+7/+5", "above_valence_band_eV": 2.85, "below_conduction_band_eV": 3.67}, {"charges": "+5/+3", "above_valence_band_eV": 3.31, "below_conduction_band_eV": 3.22}, {"charges": "+3/+1", "above_valence_band_eV": 3.74, "below_conduction_band_eV": 2.79}, {"charges": "+1/-1", "above_valence_band_eV": 4.22, "below_conduction_band_eV": 2.3}, {"charges": "-1/-3", "above_valence_band_eV": 6.21, "below_conduction_band_eV": 0.32}]}}}, "formation_energy_from_the_elements_in_mid_gap": {"about": "The guest comes from its element at 0 K, and any atom that it replaces returns to its own, so no compound limits their chemical potentials. The Fermi level is in the middle of HSE06's gap, and each method has its own lowest charge there. The elements have r²SCAN's structures and magnetic orders in each method, but for weak moments and moves worth under 0.05 eV, and any change that r²SCAN found in a larger supercell is added in each. Unless it's noted otherwise, the r²SCAN and rev-vdW-DF2 values are VASP's, shifted by our DFT code's difference from it on single points in r²SCAN. The HSE06 value comes from the same code and supercells as its levels, with no dispersion forces. The rev-vdW-DF2 value comes from single points in VASP on r²SCAN's structures and spins, at each charge within 0.5 eV of the lowest in r²SCAN. HSE06's and rev-vdW-DF2's formation energies haven't been checked against measurements.", "r²SCAN": {"program": "VASP, shifted towards our DFT code", "charge": 3, "energy_eV": 7.07}, "HSE06": {"program": "our DFT code", "charge": 3, "energy_eV": 6.7, "by_charge_with_fermi_level_at_valence_band_top_eV": {"+7": -10.68, "+5": -6.61, "+3": -1.47, "+1": 4.5, "−1": 11.5}}, "rev-vdW-DF2": {"program": "VASP, shifted towards our DFT code", "charge": 3, "energy_eV": 7.09}, "agreement": {"on_the_sign": "they agree", "spread_eV": 0.39, "spread_as_percent_of_the_mean_size": 6}}, "explaining_quantities": {"about": "These are for the first supercell, and the charges that came out stable, except those whose energy is only an estimate. Each functional relaxes from the last one's structure, and stops once it's predicted to gain under 8 meV more (16 in r²SCAN, after its first step), so distances may be a few hundredths of an Å off its own minimum, or still the last one's. One k-point can split bonds that should be equal, by as much as 6% for a soft centre in a narrow gap, and so a splitting of that size doesn't show a real distortion. A guest's move off its site may be false too. Orbitals are Kohn–Sham ones at the supercell's one k-point, which misses the band edges, and count from that functional's own valence-band top with no correction for the cell's charge, so they aren't transition levels. The nearest atoms needn't all be bonded.", "host_band_edges_on_r²SCAN's_structure_with_the_mean_potentials_aligned": {"r²SCAN": {"valence_band_top_eV": 0.0, "conduction_band_bottom_eV": 4.29}, "HSE06": {"valence_band_top_eV": -0.7, "conduction_band_bottom_eV": 4.68}}, "host_static_permittivity_in_r²SCAN_principal_values": [15.5, 19.6, 21.4], "r²SCAN": {"moments_and_shares": "within VASP's atomic spheres", "nearest_atoms_of_the_replaced_atom_Å": {"Hf": [2.04], "Zr": [2.07, 2.15], "O": [2.54]}, "by_charge": {"+7": {"nearest_atoms_Å": {"O": [1.53]}, "guest_off_its_site_Å": 2.14, "largest_move_of_a_host_atom_Å": 2.13, "the_cell's_moment_μB": 0, "highest_filled_orbital": {"eV": -0.13, "percent_on_the_guest": 0}, "lowest_empty_orbital": {"eV": 4.18, "percent_on_the_guest": 0}}, "+5": {"nearest_atoms_Å": {"O": [1.58], "Zr": [2.59]}, "guest_off_its_site_Å": 1.37, "largest_move_of_a_host_atom_Å": 0.78, "the_cell's_moment_μB": 0, "highest_filled_orbital": {"eV": -0.11, "percent_on_the_guest": 3}, "lowest_empty_orbital": {"eV": 3.87, "percent_on_the_guest": 8}}, "+3": {"nearest_atoms_Å": {"O": [1.69, 2.56], "Zr": [2.6]}, "largest_move_of_a_host_atom_Å": 0.55, "the_cell's_moment_μB": 0, "highest_filled_orbital": {"eV": 1.17, "percent_on_the_guest": 32}, "lowest_empty_orbital": {"eV": 3.93, "percent_on_the_guest": 14}}, "+1": {"nearest_atoms_Å": {"O": [1.77], "Hf": [2.48], "Zr": [2.49, 2.55]}, "guest_off_its_site_Å": 1.33, "largest_move_of_a_host_atom_Å": 0.28, "the_cell's_moment_μB": 0, "highest_filled_orbital": {"eV": 1.5, "percent_on_the_guest": 33}, "lowest_empty_orbital": {"eV": 4.05, "percent_on_the_guest": 8}}, "-1": {"nearest_atoms_Å": {"Hf": [2.38], "Zr": [2.39, 2.57, 2.84], "O": [2.74, 2.75, 2.8, 2.81, 2.9, 2.9, 2.94]}, "guest_off_its_site_Å": 0.87, "largest_move_of_a_host_atom_Å": 0.45, "the_cell's_moment_μB": 0, "highest_filled_orbital": {"eV": 1.86, "percent_on_the_guest": 37}, "lowest_empty_orbital": {"eV": 4.42, "percent_on_the_guest": 0}}}}, "HSE06": {"moments_and_shares": "Hirshfeld's and Voronoi's, in our DFT code", "nearest_atoms_of_the_replaced_atom_Å": {"Hf": [2.05], "Zr": [2.06, 2.14], "O": [2.53]}, "by_charge": {"+7": {"nearest_atoms_Å": {"O": [1.53, 1.53]}, "guest_off_its_site_Å": 2.15, "largest_move_of_a_host_atom_Å": 2.12, "the_cell's_moment_μB": 0, "highest_filled_orbital": {"eV": -0.13, "percent_on_the_guest": 0}, "lowest_empty_orbital": {"eV": 5.39, "percent_on_the_guest": 2}}, "+5": {"nearest_atoms_Å": {"Zr": [2.58]}, "largest_move_of_a_host_atom_Å": 0.78, "the_cell's_moment_μB": 0, "highest_filled_orbital": {"eV": -0.03, "percent_on_the_guest": 17}, "lowest_empty_orbital": {"eV": 4.98, "percent_on_the_guest": 20}}, "+3": {"nearest_atoms_Å": {"O": [1.67, 2.54], "Zr": [2.61]}, "guest_off_its_site_Å": 1.36, "largest_move_of_a_host_atom_Å": 0.56, "the_cell's_moment_μB": 0, "highest_filled_orbital": {"percent_on_the_guest": 40}, "lowest_empty_orbital": {"eV": 5.13, "percent_on_the_guest": 26}}, "+1": {"nearest_atoms_Å": {"O": [1.76], "Hf": [2.49], "Zr": [2.49, 2.55]}, "guest_off_its_site_Å": 1.36, "largest_move_of_a_host_atom_Å": 0.29, "the_cell's_moment_μB": 0, "highest_filled_orbital": {"eV": 1.84, "percent_on_the_guest": 44}, "lowest_empty_orbital": {"eV": 5.23, "percent_on_the_guest": 16}}, "-1": {"nearest_atoms_Å": {"Zr": [2.41, 2.59, 2.83, 3.01], "Hf": [2.41], "O": [2.71, 2.76, 2.79, 2.8, 2.87, 2.9, 2.92]}, "guest_off_its_site_Å": 0.91, "largest_move_of_a_host_atom_Å": 0.45, "the_cell's_moment_μB": 0, "highest_filled_orbital": {"eV": 2.36, "percent_on_the_guest": 49}, "lowest_empty_orbital": {"eV": 5.58, "percent_on_the_guest": 3}}}}, "DD-RSH-CAM": {"moments_and_shares": "Hirshfeld's and Voronoi's, in our DFT code", "nearest_atoms_of_the_replaced_atom_Å": {"Hf": [2.05], "Zr": [2.06, 2.13], "O": [2.52]}, "by_charge": {"+7": {"nearest_atoms_Å": {"O": [1.54]}, "guest_off_its_site_Å": 2.17, "largest_move_of_a_host_atom_Å": 2.1, "the_cell's_moment_μB": 0, "highest_filled_orbital": {"eV": -0.13, "percent_on_the_guest": 0}, "lowest_empty_orbital": {"eV": 6.46, "percent_on_the_guest": 2}}, "+5": {"nearest_atoms_Å": {"O": [1.6], "Zr": [2.58]}, "guest_off_its_site_Å": 1.32, "largest_move_of_a_host_atom_Å": 0.83, "the_cell's_moment_μB": 0, "highest_filled_orbital": {"eV": 0.22, "percent_on_the_guest": 32}, "lowest_empty_orbital": {"eV": 6.11, "percent_on_the_guest": 18}}, "+3": {"nearest_atoms_Å": {"O": [1.65, 2.54], "Zr": [2.61]}, "guest_off_its_site_Å": 1.41, "largest_move_of_a_host_atom_Å": 0.58, "the_cell's_moment_μB": 0, "highest_filled_orbital": {"eV": 1.88, "percent_on_the_guest": 42}, "lowest_empty_orbital": {"eV": 6.23, "percent_on_the_guest": 24}}, "+1": {"nearest_atoms_Å": {"O": [1.73], "Hf": [2.5], "Zr": [2.51, 2.53]}, "guest_off_its_site_Å": 1.41, "largest_move_of_a_host_atom_Å": 0.32, "the_cell's_moment_μB": 0, "highest_filled_orbital": {"eV": 2.21, "percent_on_the_guest": 46}, "lowest_empty_orbital": {"eV": 6.34, "percent_on_the_guest": 14}}, "-1": {"nearest_atoms_Å": {"Zr": [2.4, 2.59, 2.84], "Hf": [2.42], "O": [2.71, 2.75, 2.79, 2.8, 2.89, 2.9, 2.9]}, "guest_off_its_site_Å": 0.93, "largest_move_of_a_host_atom_Å": 0.48, "the_cell's_moment_μB": 0, "highest_filled_orbital": {"eV": 2.69, "percent_on_the_guest": 51}, "lowest_empty_orbital": {"eV": 6.64, "percent_on_the_guest": 3}}, "-3": {"nearest_atoms_Å": {"Hf": [2.4, 2.62], "Zr": [2.51, 2.65], "O": [2.61, 2.74, 2.74, 2.77, 2.9]}, "guest_off_its_site_Å": 1.3, "largest_move_of_a_host_atom_Å": 0.77, "the_cell's_moment_μB": 0, "highest_filled_orbital": {"eV": 4.81, "percent_on_the_guest": 8}, "lowest_empty_orbital": {"eV": 6.7, "percent_on_the_guest": 3}}}}}, "structure": {"host": {"relaxed_in": "r²SCAN", "relaxed_by": "our DFT code", "cell": {"a": 5.133, "b": 5.204, "c": 5.312, "alpha": 89.89, "beta": 80.57, "gamma": 89.85}, "sites": [["Hf", "2i", 0.2229, 0.4587, 0.2084], ["Zr", "2i", 0.2246, 0.0427, 0.7095], ["O", "2i", 0.0505, 0.7554, 0.9784], ["O", "2i", 0.052, 0.7403, 0.4782], ["O", "2i", 0.4289, 0.167, 0.3435], ["O", "2i", 0.4318, 0.3345, 0.8447]], "starting_structure": "an ordered model of a disordered alloy, made by putting other elements into a structure from the Materials Project or the Crystallography Open Database and relaxing it with the learned potential PET-OMat"}, "defect_in_r²SCAN": {"supercell_vectors_Å": [[-6.006, 5.199, -5.218], [-6.042, -5.209, -5.214], [-3.35, 0.023, 10.493]], "the_16_nearest_atoms_from_the_guest_by_charge_Å": {"+7": [["O", -0.46, -0.26, 1.42], ["O", -0.22, -1.18, -0.94], ["O", -0.83, 1.14, -0.6], ["O", 1.47, 0.49, 0.17], ["Zr", 1.64, -0.81, 2.08], ["Hf", 0.96, 2.45, -0.98], ["Zr", -2.45, -0.38, -1.36], ["O", 1.4, 0.88, -2.32], ["O", 2.18, -1.95, 0.36], ["O", 0.06, 2.79, 1.07], ["Hf", -1.78, 2.04, 1.37], ["O", -3.21, 0.78, 0.32], ["O", -2.81, -1.82, 0.15], ["O", -1.4, 0.23, -3.06], ["Zr", 3.06, -0.36, -1.39], ["Hf", 0.95, -3.13, -0.89]], "+5": [["O", -0.24, 1.29, -0.86], ["O", -0.44, 0.19, 1.5], ["O", 1.59, -0.19, 0.25], ["Zr", 0.98, -2.2, -0.94], ["O", 0.12, -2.54, 1.05], ["O", 1.48, -0.59, -2.26], ["Hf", 1.5, 1.27, 1.96], ["Hf", -2.38, 0.72, -1.32], ["Zr", -1.71, -1.75, 1.45], ["O", 0.3, 2.78, 1.27], ["O", -3.04, -0.47, 0.32], ["O", -1.26, -0.03, -2.88], ["O", 2.56, 2.11, 0.25], ["Hf", 3.11, 0.67, -1.32], ["O", -2.74, 2.09, 0.19], ["Zr", 0.96, 3.33, -0.7]], "+3": [["O", 0.95, -1.31, -0.37], ["O", -0.97, -0.89, 1.05], ["O", -1.86, -1.18, -1.29], ["Zr", 2.56, -0.03, 0.47], ["O", -1.53, 1.58, 1.53], ["Zr", -0.17, 0.4, 2.74], ["O", 1.58, -0.63, 2.28], ["Hf", -0.76, 2.74, -0.14], ["Zr", -1.11, 0.4, -2.61], ["Hf", -0.77, -2.76, -0.12], ["O", 0.01, 2.06, -2.01], ["O", -2.35, 1.52, -1.05], ["Zr", -2.99, 0.0, 0.31], ["O", 0.64, -0.68, -2.9], ["O", 2.86, 1.44, -1.01], ["Hf", 1.85, -2.22, -2.31]], "+1": [["O", -0.14, 1.26, -1.24], ["Hf", -1.13, 2.14, 0.55], ["Zr", 2.19, -0.71, 0.93], ["Zr", -1.46, -0.34, -2.06], ["O", 0.9, -2.39, 0.37], ["O", 0.3, -1.43, -2.4], ["O", -2.66, 0.92, -0.49], ["O", 2.7, 0.84, -0.45], ["O", -2.17, -1.82, -0.68], ["O", -1.53, -1.74, 1.92], ["O", 0.76, 2.95, 0.33], ["O", -1.99, 0.97, 2.18], ["O", 1.22, -1.19, 2.78], ["Zr", -0.56, -0.26, 3.22], ["Hf", 1.6, 2.41, -1.63], ["Zr", -3.16, -0.65, 0.92]], "-1": [["Hf", -0.92, 2.19, -0.16], ["Zr", 2.27, -0.68, 0.32], ["Zr", -0.35, -0.21, 2.54], ["O", 1.16, -2.47, -0.25], ["O", -1.98, 1.02, 1.61], ["O", -0.23, 1.65, -2.25], ["O", -1.5, -1.89, 1.43], ["Zr", -1.16, -0.15, -2.59], ["O", -1.95, -1.71, -1.29], ["O", -2.51, 0.97, -1.09], ["O", 1.44, -1.19, 2.27], ["Zr", -2.92, -0.59, 0.37], ["O", 2.79, 0.87, -1.09], ["O", 0.92, 3.03, -0.36], ["O", 0.56, -1.26, -2.91], ["Hf", -0.75, -3.2, -0.07]]}}}, "notes": {"on all the methods": ["Charges from +7 to −3 were calculated, in a supercell of 72 atoms whose images lie 9.5 Å apart. There, at one mean-value k-point, away from Γ, VASP relaxed 354 defect structures with PBEsol, and then, with r²SCAN, the best at each charge that the defect held. A relaxation stops, often at its first step in the second functional, once it is predicted to gain under 4 meV more in the first or 8 meV in the second (16 after its first step), and that gain is counted. One that runs out of steps may have up to 50 meV left. The size correction (after Kumagai and Oba) uses a static permittivity of 16 to 21 by axis. Of the structures in PBEsol, 92 began from random distortions on the reported site, at charges of +7, +5, +3, +2, +1, 0, −1, −2 and −3, and 26 of these came to no usable end. Where PBEsol left other forms near the best there, the lowest few were relaxed in r²SCAN too. Last, 21 in PBEsol began from the best structure of a nearby charge, which led to a lower state at a charge of +4 and +2. That stage, with its finds carried to nearby charges, lowered the first supercell's own state by 1.40 eV at +7, 1.59 eV at +6, 0.27 eV at +4 and 0.20 eV at +2. Each of three sites of O had its own search through the charges. The numbers here are for the site O3, on which the defect costs least in r²SCAN, to within 0.05 eV, at a charge of +1. Of the four sites that O has, only three were calculated.", "The levels on the other sites are only for information, and are from r²SCAN's energies in the first supercell, counted from HSE06's valence-band top. On O2 it costs as much in mid-gap, and has (+7/+5) at 2.24 eV; (+5/+3) at 2.31 eV; (+3/−1) at 3.26 eV. On O1 it costs 0.08 eV more in mid-gap, and has (+7/+5) at 1.93 eV; (+5/+3) at 2.22 eV; (+3/−1) at 3.26 eV.", "Only the nearest neighbours are listed, so longer bonds may be left out.", "An element's sites are numbered in the order in which the structure lists them.", "Every value leaves out spin–orbit coupling, which in r²SCAN hardly changes the host's gap.", "The host was relaxed with its symmetry kept. On a coarser k-mesh that both codes took, VASP's gap with the supercell's PAW files differs from our DFT code's in HSE06 by −0.027 eV (−0.5%), and in DD-RSH-CAM by −0.047 eV (−0.7%). The conduction-band bottom is set by our DFT code's gap, so depths below it from VASP's cells would change by as much against VASP's own.", "DD-RSH-CAM's share of exact exchange comes from the electronic permittivity in r²SCAN, and wasn't made self-consistent. Fitted to the screening in the random-phase approximation on r²SCAN's bands, its inverse range is 1.49 Å⁻¹.", "The search can still miss a lower structure. In 91 settled defects of a random sample, twelve further random starting structures at each charge that they held lowered the least energy at some Fermi level by over 0.1 eV in 11, in r²SCAN's first supercell. The median of those falls was 0.4 eV (17% of the gap), and the largest 1.9 eV. Counting unstable charges too, 27 of 424 states fell by over 0.1 eV. This record's values include no such further random structures.", "At a charge of +4 and +2, the search's last stage replaced its earlier state, for a gain of under 0.5 eV. That earlier state could still be the lower in a larger supercell or a hybrid.", "To scale any error here, 0.1 eV is 1.9% of this crystal's gap in HSE06. The tests and other runs of ours that the methods' notes cite mostly used earlier builds of the programs."], "on r²SCAN": ["Aligned by the mean electrostatic potential, HSE06's valence-band top lies 0.70 eV below r²SCAN's, and its conduction-band bottom 0.39 eV above r²SCAN's, whose gap is 4.29 eV with the supercell's settings. Unless it is said below, a deep level stays put while those edges move, so its depth changes by that edge's shift.", "With r²SCAN, VASP also relaxed the states that are stable or nearly so in a larger supercell, of 144 atoms whose images lie 12.4 Å apart, and corrected them likewise. That changed their energies by +0.57 eV at +7, +0.52 eV at +6, +0.09 eV at +5, +0.29 eV at +4, +0.08 eV at +3, +0.12 eV at +2, +0.07 eV at +1, +0.02 eV at 0, +0.01 eV at −1, +0.22 eV at −2 and +0.18 eV at −3. The results include those changes, while the structures and the relaxation that follows a capture are the first cell's. Any other charge takes the change of the nearest one that was repeated. Counting from the valence-band top, the first cell alone gave (+7/+5) at 2.08 eV; (+5/+3) at 2.45 eV; (+3/+1) at 2.89 eV; (+1/−1) at 3.38 eV; (−1/−3) at 5.33 eV. A still larger cell might move (+7/+5) by up to as much again, either way.", "The level (+7/+5) takes more than one electron at once (negative U), and there the charge +6 lies 0.95 eV higher. The level (+5/+3) takes more than one electron at once (negative U), and there the charge +4 lies 0.54 eV higher. The level (+3/+1) takes more than one electron at once (negative U), and there the charge +2 lies 0.18 eV higher. The level (+1/−1) takes more than one electron at once (negative U), and there the charge 0 lies 0.19 eV higher.", "At a charge of −1, it has 1 Hf at 2.38 Å, 3 Zr at 2.39 to 2.84 Å and 6 O at 2.74 to 2.90 Å, where O had 1 Hf at 2.04 Å, 2 Zr at 2.06 to 2.15 Å and 4 O at 2.54 to 2.96 Å, and lies 0.9 Å off the site. At a charge of +1, it has 1 O at 1.77 Å, where O had 1 Hf at 2.04 Å and 2 Zr at 2.06 to 2.15 Å (of which 1 Hf is now 2.48 Å away and 2 Zr are now 2.49 to 3.28 Å away), and lies 1.3 Å off the site.", "At a charge of −3 it or the atoms near it can rearrange, but the best such structure that was found misses being stable by 0.08 eV where it comes nearest: it has 2 Hf at 2.39 to 2.65 Å, 2 Zr at 2.49 to 2.64 Å and 4 O at 2.61 to 2.76 Å, where O had 1 Hf at 2.04 Å, 2 Zr at 2.06 to 2.15 Å and 3 O at 2.81 to 2.95 Å, and lies 1.3 Å off the site, and one O atom has moved 0.8 Å away from the defect's site.", "Of that relaxation, 0.31 eV is the correction for the cell's size, mostly for the ions' polarisation beyond it. The motion and its forces are only those within the cell. By the forces that set off that motion, the phonons' mean energy is 56 meV, and so the Huang–Rhys factor is 18. That makes the band 0.55 eV wide at half its height in the cold, and 0.62 eV at 300 K. The two states' parabolas cross 1.2 eV up, which is the classical barrier to capture without light. Any error in HSE06's gap passes into these energies. That isn't among the levels above, since the state at a charge of 0 misses being stable by 0.19 eV where it comes nearest. In that state, with one unpaired electron and 46% of the atoms' spin on one P, it has 3 Zr at 2.43 to 2.77 Å, 1 Hf at 2.44 Å and 6 O at 2.59 to 2.93 Å, where O had 1 Hf at 2.04 Å, 2 Zr at 2.06 to 2.15 Å and 3 O at 2.54 to 2.96 Å, and lies 1.0 Å off the site. Stiff modes rule the phonons' mean energy, so the Huang–Rhys factor is a lower bound. The hole is taken from its band's edge, though by this method it first traps itself in this crystal, by 0.35 eV, which would lower the zero-phonon line by as much. In our tests of an earlier version of this method in GaN, emission peaks were 0.15 to 0.9 eV too low, or 4 to 26% of its gap.", "At a charge of +7 the correction for the cell's size is 5.3 eV. It takes the charge as a point, and hasn't been tested here at so high a charge, so what rests on that state is less sure than usual.", "O₂ is taken as no richer than at 1000 K and 1 bar, and all else is at 0 K. With the Fermi level less than 1.98 eV above the valence-band top its energy is below zero, so it would form until it had pushed the Fermi level back.", "The size correction reaches 5.3 eV in the first supercell, so the energy at a charge of +7, +6, +5 and +4 is less sure. HSE06 often makes so wide a gap too narrow, by a few tenths of an eV or, in the widest, by over 2 eV, so levels may lie further from one edge or both than is given, and one just inside the true gap may be missed. The edges' error also passes into the formation energies of charged states, and of those with a shallow or localised carrier.", "The chemical potentials rest on energies at 0 K in r²SCAN, by our DFT code, of the elements, the host and any competing phases, each relaxed within its symmetry and searched for lower magnetic states in small cells. Those phases were picked from lists of known and predicted crystals by earlier calculations and learned potentials' estimates, so one may have been missed. Unmeasured cells that seem to be only the host with a little of the guest weren't counted.", "The formation energy depends only on the difference between the two chemical potentials, and other pairs may give the same.", "At a charge of +7 it has moved so far that it is really an interstitial beside a vacancy."], "on HSE06": ["Our DFT code then relaxed the perfect cell and eleven of the defect's structures in HSE06, on the same lattice. The perfect cell's atoms moved by up to 0.02 Å, which gained 0.10 eV, and the defect's structures were given the same moves beforehand. The valence-band top and the gap of 5.45 eV are HSE06's by our DFT code for the crystal's own cell, whose atoms were relaxed likewise, but on a k-mesh and with its symmetry kept. That widened the gap by 0.07 eV.", "At each structure's end our DFT code searched for a lower electronic state, with the net spin free. The atoms were held in that search, so it can miss a state that is lower only once they have moved. For the states that count it found none more than 0.03 eV lower.", "With r²SCAN, VASP also relaxed the states that are stable or nearly so in a larger supercell, of 144 atoms whose images lie 12.4 Å apart, and corrected them likewise. That changed their energies by +0.57 eV at +7, +0.52 eV at +6, +0.09 eV at +5, +0.29 eV at +4, +0.08 eV at +3, +0.12 eV at +2, +0.07 eV at +1, +0.02 eV at 0, +0.01 eV at −1, +0.22 eV at −2 and +0.18 eV at −3. HSE06 wasn't run in that cell, and its energies at those charges are given the same changes. A still larger cell might move a level by up to as much again, either way. Any other charge takes the change of the nearest one that was repeated.", "As the Fermi level rises through the gap, the defect's charge goes from +7 to +5, then +3, then +1, then −1. (+7/+5) lies 2.04 eV above the valence-band top and 3.41 eV below the conduction-band bottom. It takes more than one electron at once (negative U), and there the charge +6 lies 1.03 eV higher. (+5/+3) lies 2.57 eV above the valence-band top and 2.88 eV below the conduction-band bottom. It takes more than one electron at once (negative U), and there the charge +4 lies 0.61 eV higher. (+3/+1) lies 2.99 eV above the valence-band top and 2.46 eV below the conduction-band bottom. It takes more than one electron at once (negative U), and there the charge +2 lies 0.27 eV higher. (+1/−1) lies 3.50 eV above the valence-band top and 1.95 eV below the conduction-band bottom. It takes more than one electron at once (negative U), and there the charge 0 lies 0.30 eV higher.", "Counting from the valence-band top, the study from r²SCAN's energies, in HSE06's gap of 5.38 eV on r²SCAN's structure, has (+7/+5) at 1.84 eV; (+5/+3) at 2.45 eV; (+3/+1) at 2.88 eV; (+1/−1) at 3.35 eV.", "At a charge of −1, it has 1 Hf at 2.41 Å, 3 Zr at 2.41 to 2.83 Å and 7 O at 2.71 to 2.92 Å, where O had 1 Hf at 2.05 Å, 2 Zr at 2.05 to 2.14 Å and 5 O at 2.53 to 2.96 Å, and lies 0.9 Å off the site. At a charge of +1, it has 1 O at 1.76 Å, where O had 1 Hf at 2.05 Å and 2 Zr at 2.05 to 2.14 Å (of which 1 Hf is now 2.49 Å away and 2 Zr are now 2.49 to 3.29 Å away), and lies 1.4 Å off the site.", "At a charge of −3 it can rearrange, but the best such structure that was found misses being stable by 0.15 eV where it comes nearest: it has 2 Hf at 2.39 to 2.64 Å, 2 Zr at 2.51 to 2.66 Å and 4 O at 2.60 to 2.76 Å, where O had 1 Hf at 2.05 Å, 2 Zr at 2.05 to 2.14 Å and 3 O at 2.79 to 2.95 Å, and lies 1.3 Å off the site, and one O atom has moved 0.8 Å away from the defect's site.", "The defect's own relaxation in HSE06 gained 0.05 eV at +7, 0.05 eV at +6, 0.03 eV at +5, 0.04 eV at +4, 0.03 eV at +3, 0.03 eV at +2, 0.03 eV at +1, 0.02 eV at 0, 0.03 eV at −1, 0.02 eV at −2 and 0.01 eV at −3.", "The following capture's numbers are only for information, and aren't settled, since one of its two states isn't counted as stable. At a charge of −1 the defect can capture a hole from the valence-band top, which frees 3.19 eV. The atoms then move, by 2.2 amu^½ Å in mass-weighted distance, and give 0.91 eV to phonons, so the emission peaks at 2.29 eV. Of that relaxation, 0.32 eV is the correction for the cell's size, mostly for the ions' polarisation beyond it. The motion and its forces are only those within the cell. By the forces that set off that motion, the phonons' mean energy is 57 meV, and so the Huang–Rhys factor is 16. That makes the band 0.53 eV wide at half its height in the cold, and 0.60 eV at 300 K. The two states' parabolas cross 1.4 eV up, which is the classical barrier to capture without light. Any error in HSE06's gap passes into these energies. This capture is at the level (0/−1), 3.19 eV above the valence-band top and 2.26 eV below the conduction-band bottom. That isn't among the levels above, since the state at a charge of 0 misses being stable by 0.30 eV where it comes nearest. In that state, with one unpaired electron and 52% of the atoms' spin on one P, it has 3 Zr at 2.43 to 2.78 Å, 1 Hf at 2.46 Å and 6 O at 2.59 to 2.92 Å, where O had 1 Hf at 2.05 Å, 2 Zr at 2.05 to 2.14 Å and 2 O at 2.53 to 2.79 Å, and lies 1.0 Å off the site.", "At a charge of +7 the correction for the cell's size is 4.1 eV. It takes the charge as a point, and hasn't been tested here at so high a charge, so what rests on that state is less sure than usual.", "HSE06 often makes so wide a gap too narrow, by a few tenths of an eV or, in the widest, by over 2 eV, so levels may lie further from one edge or both than is given, and one just inside the true gap may be missed.", "At a charge of +7 it has moved so far that it is really an interstitial beside a vacancy."], "on DD-RSH-CAM": ["Our DFT code then relaxed the perfect cell and eleven of the defect's structures in DD-RSH-CAM, on the same lattice. The perfect cell's atoms moved by up to 0.06 Å, which gained 0.20 eV, and the defect's structures were given the same moves beforehand. The valence-band top and the gap of 6.53 eV are DD-RSH-CAM's by our DFT code for the crystal's own cell, whose atoms were relaxed likewise, but on a k-mesh and with its symmetry kept. That widened the gap by 0.14 eV. DD-RSH-CAM's share of exact exchange falls from 100% at short range to 21% at long range, which is the inverse of the crystal's electronic permittivity, and is half way between at 0.3 Å. Where a band edge is made of d levels whose shell isn't full, DD-RSH-CAM's gap can be far too wide: by 1 to 3 eV in the monoxides from MnO to NiO (Liu et al., 2020, J. Phys.: Condens. Matter 32, 015502). In our tests it is 0.7 eV too wide in TiO₂, whose shell is empty, and in LiCoO₂, whose cobalt has no moment, it is 6.5 eV where HSE06 gives 4.2.", "At each structure's end our DFT code searched for a lower electronic state, with the net spin free. The atoms were held in that search, so it can miss a state that is lower only once they have moved. For the states that count it found none more than 0.03 eV lower.", "With r²SCAN, VASP also relaxed the states that are stable or nearly so in a larger supercell, of 144 atoms whose images lie 12.4 Å apart, and corrected them likewise. That changed their energies by +0.57 eV at +7, +0.52 eV at +6, +0.09 eV at +5, +0.29 eV at +4, +0.08 eV at +3, +0.12 eV at +2, +0.07 eV at +1, +0.02 eV at 0, +0.01 eV at −1, +0.22 eV at −2 and +0.18 eV at −3. DD-RSH-CAM wasn't run in that cell, and its energies at those charges are given the same changes. A still larger cell might move a level by up to as much again, either way. Any other charge takes the change of the nearest one that was repeated.", "As the Fermi level rises through the gap, the defect's charge goes from +7 to +5, then +3, then +1, then −1, then −3. (+7/+5) lies 2.85 eV above the valence-band top and 3.67 eV below the conduction-band bottom. It takes more than one electron at once (negative U), and there the charge +6 lies 1.00 eV higher. (+5/+3) lies 3.31 eV above the valence-band top and 3.22 eV below the conduction-band bottom. It takes more than one electron at once (negative U), and there the charge +4 lies 0.68 eV higher. (+3/+1) lies 3.74 eV above the valence-band top and 2.79 eV below the conduction-band bottom. It takes more than one electron at once (negative U), and there the charge +2 lies 0.31 eV higher. (+1/−1) lies 4.22 eV above the valence-band top and 2.30 eV below the conduction-band bottom. It takes more than one electron at once (negative U), and there the charge 0 lies 0.35 eV higher. (−1/−3) lies 6.21 eV above the valence-band top and 0.32 eV below the conduction-band bottom. It takes more than one electron at once (negative U), and there the charge −2 lies 0.15 eV higher.", "Counting from the valence-band top, the study from r²SCAN's energies, in HSE06's gap of 5.4 eV, has (+7/+5) at 1.84 eV; (+5/+3) at 2.45 eV; (+3/+1) at 2.88 eV; (+1/−1) at 3.35 eV. That puts (+7/+5) 3.54 eV, (+5/+3) 2.93 eV, (+3/+1) 2.49 eV and (+1/−1) 2.03 eV below HSE06's conduction-band bottom.", "At a charge of −1, it has 3 Zr at 2.40 to 2.84 Å, 1 Hf at 2.42 Å and 7 O at 2.71 to 2.90 Å, where O had 1 Hf at 2.05 Å, 2 Zr at 2.05 to 2.13 Å and 5 O at 2.53 to 2.99 Å, and lies 0.9 Å off the site. At a charge of +1, it has 1 O at 1.73 Å, where O had 1 Hf at 2.05 Å and 2 Zr at 2.05 to 2.13 Å (of which 1 Hf is now 2.50 Å away and 2 Zr are now 2.51 to 3.32 Å away), and lies 1.4 Å off the site. At a charge of −3, it has 2 Hf at 2.40 to 2.62 Å, 2 Zr at 2.51 to 2.65 Å and 5 O at 2.61 to 2.90 Å, where O had 1 Hf at 2.05 Å, 2 Zr at 2.05 to 2.13 Å and 3 O at 2.77 to 2.95 Å, and lies 1.3 Å off the site, and one O atom has moved 0.8 Å away from the defect's site.", "The defect's own relaxation in DD-RSH-CAM gained 0.38 eV at +7, 0.34 eV at +6, 0.19 eV at +5, 0.20 eV at +4, 0.12 eV at +3, 0.10 eV at +2, 0.09 eV at +1, 0.06 eV at 0, 0.08 eV at −1, 0.06 eV at −2 and 0.06 eV at −3.", "The following capture's numbers are only for information, and aren't settled, since one of its two states isn't counted as stable. At a charge of −1 the defect can capture a hole from the valence-band top, which frees 3.87 eV. The atoms then move, by 2.3 amu^½ Å in mass-weighted distance, and give 0.93 eV to phonons, so the emission peaks at 2.93 eV. Of that relaxation, 0.33 eV is the correction for the cell's size, mostly for the ions' polarisation beyond it. The motion and its forces are only those within the cell. By the forces that set off that motion, the phonons' mean energy is 58 meV, and so the Huang–Rhys factor is 16. That makes the band 0.55 eV wide at half its height in the cold, and 0.61 eV at 300 K. The two states' parabolas cross 2.3 eV up, which is the classical barrier to capture without light. Any error in DD-RSH-CAM's gap passes into these energies. This capture is at the level (0/−1), 3.87 eV above the valence-band top and 2.66 eV below the conduction-band bottom. That isn't among the levels above, since the state at a charge of 0 misses being stable by 0.35 eV where it comes nearest. In that state, with one unpaired electron and 52% of the atoms' spin on one P, it has 3 Zr at 2.44 to 2.80 Å, 1 Hf at 2.47 Å and 7 O at 2.57 to 2.96 Å, where O had 1 Hf at 2.05 Å, 2 Zr at 2.05 to 2.13 Å and 2 O at 2.54 Å, and lies 1.1 Å off the site.", "At a charge of +7 the correction for the cell's size is 4.1 eV. It takes the charge as a point, and hasn't been tested here at so high a charge, so what rests on that state is less sure than usual.", "In the study in r²SCAN, the last electron at a charge of −3 is bound hardly more deeply, if at all, than one that traps itself in the perfect crystal, which gains 0.17 eV with its self-interaction avoided. So it may belong or pass to the host, and that charge may not be stable."]}, "run_times": ["HSE06 single point, with a search for lower states, in our DFT code, 2 runs (72 atoms): 518 to 1,341 s each on 8 vCPUs (AMD EPYC, Intel Xeon).", "HSE06 relaxation, with a search for lower states, in our DFT code, 12 runs (72 atoms): 307 to 1,873 s each on 8 vCPUs (AMD EPYC, Intel Xeon).", "HSE06 band edges of the host in our DFT code (12 atoms): 26 s on 16 vCPUs (AMD EPYC).", "HSE06 relaxation of the host's own cell in our DFT code (12 atoms): 180 s on 8 vCPUs (Intel Xeon).", "HSE06 band edges of the host in our DFT code (12 atoms): 40 s on 8 vCPUs (AMD EPYC).", "DD-RSH-CAM single point, with a search for lower states, in our DFT code, 2 runs (72 atoms): 738 to 1,395 s each on 8 vCPUs (AMD EPYC, Intel Xeon).", "DD-RSH-CAM relaxation, with a search for lower states, in our DFT code, 12 runs (72 atoms): 609 to 6,496 s each on 8 vCPUs (AMD EPYC, Intel Xeon).", "DD-RSH-CAM band edges of the host in our DFT code (12 atoms): 32 s on 16 vCPUs (AMD EPYC).", "DD-RSH-CAM relaxation of the host's own cell in our DFT code (12 atoms): 278 s on 8 vCPUs (Intel Xeon).", "DD-RSH-CAM band edges of the host in our DFT code (12 atoms): 132 s on 8 vCPUs (AMD EPYC).", "HSE06 single point of a reference in our DFT code, 2 runs (2 to 4 atoms): 10 to 20 s each on 8 vCPUs (AMD EPYC).", "r²SCAN single point, with a search for lower states, in our DFT code, 6 runs (72 atoms): 38 to 131 s each on 8 vCPUs (AMD EPYC, Intel Xeon).", "r²SCAN single point of a reference in our DFT code, 2 runs (2 to 4 atoms): 3 to 9 s each on 8 vCPUs (AMD EPYC).", "G₀W₀ of the host in our DFT code (12 atoms): 14 s on 16 vCPUs (AMD EPYC).", "G₀W₀ of a doped supercell in our DFT code, 4 runs (72 atoms): 85 to 191 s each on 16 vCPUs (Intel Xeon)."]}